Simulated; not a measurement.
{"formula": "CsRbGeCl4", "space_group": "I4mm", "property": "spin–orbit splittings at the band edges", "method": {"name": "r²SCAN with spin–orbit coupling", "program": "dft", "known_error": "In our tests on 11 semiconductors with no atom heavier than tellurium, r²SCAN's split-off energies were typically 5% under the measured ones (in Carrier and Wei, arXiv:cond-mat/0403409), while its gaps are usually too narrow, and its spin splittings have had only one test against measurement (Sakano et al., arXiv:1205.3005)."}, "notes": ["The bands, and so the gap, were made self-consistent with spin–orbit coupling, with no atom moved.", "Coordinates of k are in the reciprocal axes of the conventional cell.", "The remaining notes are on the crystal's structure and ground state.", "The gap of a halide in r²SCAN+rVV10 is typically 25 to 35% too narrow, by our tests."], "structure": {"cell": {"a": 5.189, "c": 16.702}, "sites": [["Cs", "2a", 0, 0, 0], ["Rb", "2a", 0, 0, 0.2825], ["Ge", "2a", 0, 0, 0.6456], ["Cl", "2a", 0, 0, 0.4762], ["Cl", "2a", 0, 0, 0.797], ["Cl", "4b", 0, 0.5, 0.1483]], "relaxed_in": "r²SCAN+rVV10", "starting_structure": "a calculated one from the Alexandria database"}, "values": {"r²SCAN_gap_without_the_coupling_eV": 1.69, "r²SCAN_gap_with_the_coupling_eV": 1.64, "valence_top_at": "zone-boundary point k = (0.5, 0.5, 0)", "conduction_bottom_at": "zone-boundary point k = (0.5, 0.5, 0)", "valence_spin_splitting_meV": 0, "valence_spin_splitting_coefficient_α_eV_Å": 0.09, "conduction_spin_splitting_meV": 0, "conduction_spin_splitting_coefficient_α_eV_Å": 0.17}, "ground_state": {"method": "r²SCAN+rVV10", "program": "dft", "energy_above_hull_meV_per_atom": 32, "magnetic_order": "none"}, "notes_on_the_results": {"notes": ["Without the coupling, neither edge is a threefold level that lies clear of the other bands, so no split-off energy is given.", "Spins at the valence edge: the band's two branches lie within 1 meV of each other. Near the zone-boundary point k = (0.5, 0.5, 0) they part by 2αk, with a linear coefficient α of 0.09 eV Å across [0 0 1] and next to nothing along it. The spins circle round the point at right angles to k, in Rashba's pattern. Their component along any one axis makes up at most 52% of their squared length, with each direction of k weighted by its splitting squared. Rashba's pattern makes up 100% of the spins' squared length, with the same weights.", "Spins at the conduction edge: the band's two branches lie within 1 meV of each other. Near the zone-boundary point k = (0.5, 0.5, 0) they part by 2αk, with a linear coefficient α of 0.17 eV Å along [1 1 0], 0.11 along [1 −1 0], and next to nothing at right angles to both. The spins turn the opposite way to k as k goes round the point, in Dresselhaus's pattern. Their component along any one axis makes up at most 72% of their squared length, with each direction of k weighted by its splitting squared. The points that are equivalent to it, or nearly, have other axes, and over them all the share is 50%. Rashba's pattern makes up 5% of the spins' squared length, with the same weights."]}, "run_times": {"this_property": ["r²SCAN single point, 2 runs (7 atoms): 7 s (36 k-points) and 21 s (200 k-points) on 4 vCPUs (Intel Xeon).", "r²SCAN single point with band energies, 4 runs (7 atoms, 36 k-points): from 7 s (bands at 7 k-points) to 12 s (bands at 5 k-points) on 4 vCPUs (Intel Xeon), summing to 42 s.", "r²SCAN+SOC single point with band energies (7 atoms, 36 k-points, with a search for the band edges over many further k-points): 12 s on 16 vCPUs (AMD EPYC).", "Together these used 7.9 vCPU-minutes."]}}